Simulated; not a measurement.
{"formula": "C12H12CaN2O8", "space_group": "P2_1/c", "property": "orbital make-up of the electronic states", "method": {"name": "r²SCAN+rVV10, with Löwdin's projections of the states", "program": "our DFT code", "known_error": "In our tests on 61 crystals, our DFT code and VASP agreed within 0.05 eV on a centre and 1 point on a share nine times in ten, but another choice of orbitals often changes a share by 10 to 60% of itself, and typically moves a centre by 0.1 eV, or by 0.3 for an early metal's d and 0.7 for a metal's p."}, "notes": ["Our DFT code projects the states on free atoms' orbitals, made orthogonal by Löwdin's method, and our own script averages over energy, so counts and shares are approximate.", "A shell's centre is the mean energy of the middle 80% of its filled states, over all its element's atoms, and its marks are the means around their 10% and 90% points. Its count includes its share of the bonds, so a formally empty shell has one too.", "Energies are from the valence-band top, and states are counted down to −12 eV. A shell may have gaps between its marks, so its centre is a mean and needn't be a level. Weight in a distant band can pull a mark far out, and the centre too.", "The shares of the highest filled and the lowest empty state are means over any states that are degenerate with them. Those within 0.3 eV can differ, since a flatter band nearby can outweigh that state.", "The rest of the states lies in shells that aren't named, such as most elements' outer s, or in no orbital, as between the atoms. Most metals' empty p shells aren't projected on, so their neighbours' counts and shares take in part of that weight.", "The empty d shell of Ca is projected on for the shares, and not for the counts.", "The d shell of Ca is wide enough to take in part of the neighbours' states, so its weight in the filled states can be too high.", "The remaining notes are on the crystal's structure and ground state.", "The gap in r²SCAN+rVV10 is typically 20 to 30% too narrow, by our tests."], "caution": "Some of these results are doubtful; see the notes after them.", "structure": {"cell": {"a": 7.77, "b": 9.825, "c": 8.766, "beta": 94.91}, "sites": [["Ca", "2a", 0, 0, 0], ["C", "4e", 0.0897, 0.2065, 0.3138], ["C", "4e", 0.1868, 0.5147, 0.9429], ["C", "4e", 0.1997, 0.1265, 0.4317], ["C", "4e", 0.2775, 0.5825, 0.0618], ["C", "4e", 0.3117, 0.194, 0.5384], ["C", "4e", 0.4025, 0.1232, 0.6541], ["O", "4e", 0.018, 0.1435, 0.2015], ["O", "4e", 0.0753, 0.1681, 0.8372], ["O", "4e", 0.2962, 0.5661, 0.5414], ["O", "4e", 0.4643, 0.5794, 0.2809], ["N", "4e", 0.3818, 0.5131, 0.1665], ["H", "4e", 0.1031, 0.5725, 0.8611], ["H", "4e", 0.2718, 0.6913, 0.0805], ["H", "4e", 0.3266, 0.1968, 0.0331], ["H", "4e", 0.3515, 0.5767, 0.4452], ["H", "4e", 0.38, 0.5162, 0.6113], ["H", "4e", 0.4903, 0.1707, 0.7405]], "relaxed_in": "r²SCAN+rVV10", "starting_structure": "a measured one from the Crystallography Open Database"}, "values": {"filled_shells": {"C 2p": {"electrons_per_atom": 2.7, "centre_eV": -5.13, "lower_mark_eV": -10.1, "upper_mark_eV": -1.1}, "O 2p": {"electrons_per_atom": 4.8, "centre_eV": -2.99, "lower_mark_eV": -7.2, "upper_mark_eV": -0.5}, "N 2p": {"electrons_per_atom": 2.6, "centre_eV": -7.0, "lower_mark_eV": -11.5, "upper_mark_eV": -2.9}, "H 1s": {"electrons_per_atom": 0.6, "centre_eV": -6.27, "lower_mark_eV": -9.8, "upper_mark_eV": -3.7}}, "shares_within_0.3_eV_of_the_valence_band_top_percent": {"O 2p": 60, "C 2p": 30, "N 2p": 8, "H 1s": 1, "the rest": 1}, "shares_within_0.3_eV_of_the_conduction_band_bottom_percent": {"C 2p": 55, "N 2p": 21, "O 2p": 19, "Ca 3d": 1, "H 1s": 1, "the rest": 4}, "shares_of_the_highest_filled_state_percent": {"O 2p": 60, "C 2p": 31, "N 2p": 7, "the rest": 1}, "shares_of_the_lowest_empty_state_percent": {"C 2p": 54, "N 2p": 21, "O 2p": 18, "Ca 3d": 1, "H 1s": 1, "the rest": 5}}, "ground_state": {"method": "r²SCAN+rVV10", "program": "our DFT code", "energy_above_hull_meV_per_atom": 266, "magnetic_order": "none"}, "notes_on_the_results": {"notes": ["What a shell has below the lowest energy that is counted, as in the 2s bands of N, O and F, is left out, so its count can be short. That limit may run through a band here, so the marks and centres of C 2p and N 2p may depend on it."]}, "run_times": {"this_property": ["Our DFT code, r²SCAN+rVV10 single point with density of states, 2 runs (70 atoms, 36 k-points, 294-point k-mesh for the density of states): 2.3 to 2.6 min each on 16 vCPUs (AMD EPYC).", "Of these, the runs added for the analysis of the shells (methods run: r²SCAN+rVV10) used 42 vCPU-minutes.", "Of these, the runs added for the analysis of the band edges (methods run: r²SCAN+rVV10) used 37 vCPU-minutes.", "A calculation may also rest on runs that weren't added for it."]}}